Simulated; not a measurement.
{"formula": "Pd3PtAs2", "space_group": "Cmc2_1", "property": "plasma frequency and Fermi velocity", "method": {"name": "r²SCAN", "program": "The DFT code and BoltzTraP2 26.3.1", "known_error": "In our tests on 28 metals, its plasma frequencies missed the measured ones by 13% in the median and were mostly too high, most of all in the magnets Fe and FeSn, at 1.7 and 2.6 times the measured."}, "notes": ["BoltzTraP2 interpolated the bands from 518 irreducible k-points. The sums over the Fermi surface are at 300 K, without spin–orbit coupling. The plasma frequency is Drude's, unscreened. All electrons are taken to have one mean free path λ, which isn't calculated. Correlations that make electrons heavier are left out."], "values": {"plasma_frequency_eV": 2.87, "rms_fermi_velocity_1e5_m_per_s": 4.04, "resistivity_times_mean_free_path_1e-16_ohm_m2": 25.3, "lowest_plasma_frequency_eV": 2.65, "highest_plasma_frequency_eV": 3.0, "resistivity_times_mean_free_path_along_best_axis_1e-16_ohm_m2": 23.1, "resistivity_times_mean_free_path_along_worst_axis_1e-16_ohm_m2": 30.0}, "structure": {"cell": {"a": 3.551, "b": 16.859, "c": 6.386}, "sites": [["Pd", "4a", 0, 0.0415, 0], ["Pd", "4a", 0, 0.1609, 0.3682], ["Pd", "4a", 0, 0.4181, 0.159], ["Pt", "4a", 0, 0.319, 0.5218], ["As", "4a", 0, 0.1982, 0.7562], ["As", "4a", 0, 0.4412, 0.7806]], "relaxed_in": "r²SCAN", "starting_structure": "a calculated one, made by putting other elements into a structure from the Materials Project or the Crystallography Open Database and relaxing it with the learned potential PET-OMat"}, "ground_state": {"method": "r²SCAN", "program": "dft", "energy_above_hull_meV_per_atom": 37, "magnetic_order": "none"}, "notes_on_the_results": {"notes": ["The plasma frequency is 3.00 eV along b, 2.94 along c and 2.65 along a, with a root mean square of 2.87. On their own k-mesh, these sums have 0.31 states per eV and atom at the Fermi level.", "The resistivity times λ is 23.1 × 10⁻¹⁶ Ω m² along b, 23.7 along c and 30.0 along a, with a harmonic mean of 25.3."]}, "run_times": {"this_property": ["r²SCAN single point with band energies, 5 runs (12 atoms, 240 k-points): from 18 s (bands at 81 k-points) to 71 s (bands at 518 k-points) on 16 vCPUs (Intel Xeon), summing to 4.2 min.", "BoltzTraP2, band interpolation and Boltzmann transport, 3 runs (12 atoms, 6 bands): from 3 s (81 irreducible k-points) to 3 s (518 irreducible k-points) on 4 vCPUs (Intel Xeon), summing to 9 s.", "Together these used 68 vCPU-minutes."]}}